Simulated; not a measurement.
{"formula": "MgNb2Se4", "space_group": "C2/m", "property": "electric field gradients and quadrupole couplings", "method": {"name": "r²SCAN", "program": "dft", "known_error": "In our tests on 74 crystals, none a known magnet or with a U, 83 quadrupole couplings lay typically 10% from the measured ones, but small ones can be far off, and in four salts with nearly degenerate d orbitals Fe's Mössbauer splittings were mostly 1.6 to 3 times too large."}, "notes": ["The gradients are for atoms at rest. Vzz is the tensor's principal value of largest size. A coupling is the size of eQVzz/h, for the isotope's tabulated quadrupole moment Q (Stone, IAEA, INDC(NDS)-0833, 2021). A site's number counts its element's sites in the structure's order.", "The gradients are those of the magnetic state, whose order, uneven filling of the orbitals or slight distortion can give a site a gradient or an asymmetry that the structure's symmetry forbids. Where it makes a site's atoms differ, the largest is given. An NQR line leaves out the hyperfine field of that order, which would split it."], "caution": "Some of these results are doubtful; see the notes after them.", "values": {"sites": {"Mg": {"Vzz_1e21_V_per_m2": -0.72, "asymmetry": 0.16, "isotope": "25Mg", "quadrupole_coupling_size_MHz": 3.46, "highest_NQR_line_MHz": 1.03}, "Nb": {"Vzz_1e21_V_per_m2": -3.11, "asymmetry": 0.71, "Vzz_axis": "towards a neighbouring Se", "isotope": "93Nb", "quadrupole_coupling_size_MHz": 24.1, "highest_NQR_line_MHz": 3.84}, "Se1": {"Vzz_1e21_V_per_m2": 2.83, "asymmetry": 0.02}, "Se2": {"Vzz_1e21_V_per_m2": -1.86, "asymmetry": 0.1}}}, "structure": {"cell": {"a": 14.305, "b": 3.539, "c": 6.336, "beta": 114.46}, "sites": [["Mg", "2a", 0, 0, 0], ["Nb", "4i", 0.2545, 0, 0.3168], ["Se", "4i", 0.1082, 0, 0.4582], ["Se", "4i", 0.357, 0, 0.0161]], "relaxed_in": "r²SCAN", "starting_structure": "a calculated one from the Alexandria database"}, "ground_state": {"method": "r²SCAN", "program": "dft", "energy_above_hull_meV_per_atom": 35, "magnetic_order": "ferromagnetic", "kind_of_order_is_decided_in_this_method": false}, "notes_on_the_results": {"notes": ["By Löwdin's projections, Nb's d orbitals hold 4.16 electrons, and dxy + dx²−y² − (dxz + dyz)/2 − dz² is −0.25, with z along the axis of Vzz. These counts move charge from anions to cations, so they compare only between sites with like neighbours, and to about 0.03 electron. A positive imbalance makes Vzz more positive, but uneven p orbitals, which aren't counted, often outweigh it.", "At Mg, Se1 and Se2, a coarser mesh of k-points may change the gradient by up to a quarter, or by 0.04 × 10²¹ V/m² where it is small.", "The remaining notes are on the crystal's structure and ground state.", "The magnetic order is undecided, since the lowest states are too close to rank with confidence. DFT often gives a metal weak moments that the real one lacks, so this one's may not be real."]}, "run_times": {"this_property": ["r²SCAN single point with electric field gradients, 2 runs (7 atoms, spin-polarised): 77 s (1,296 k-points) and 2.2 min (3,000 k-points) on 16 vCPUs (AMD EPYC).", "r²SCAN single point (7 atoms, 648 k-points, spin-polarised): 47 s on 16 vCPUs (AMD EPYC).", "Together these used 69 vCPU-minutes."]}}